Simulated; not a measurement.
{"property": "core-level binding energies and their shifts (XPS)", "surface": "α-cristobalite SiO₂(101) with 4.9 single silanols per nm²", "species": "BuOH (butanol), adsorbed whole. No atom of it is within bonding distance of the surface. It donates 1 hydrogen bond and accepts 2 hydrogen bonds.", "structure_from": "r²SCAN+rVV10 in our DFT code relaxed it, after a search with a learned potential. It's the lowest structure found in which the adsorbate stays whole, and its reactions, which may lead lower, weren't searched for. In that functional it lies at -0.98 eV from the clean slab and the free adsorbate.", "series": ["Core levels after adsorption of water and the alcohols, ROH, on α-cristobalite SiO₂(101) with 4.9 single silanols per nm², changing the group R", "Core levels after adsorption of butyl compounds, BuX, on α-cristobalite SiO₂(101) with 4.9 single silanols per nm², changing the head group X", "Core levels after adsorption of BuOH on hydroxylated crystalline oxides, changing the oxide", "Core levels after adsorption of BuOH on the metals, nitrides and oxides that meet in selective deposition, changing the surface"], "slab": "The slab was cut from the bulk crystal, with two sheets of tetrahedra. Its lowest layers are held at the bulk's places, and their cut bonds are capped with H. Its top was annealed with the learned potential PET-MAD-S 1.6, and r²SCAN+rVV10 then chose among several forms. Here its cell has 65 O, 32 Si, 26 H and 4 C in all, on 1.63 nm², which makes 0.61 of the added species per nm².", "definition": "A binding energy is the energy that takes one electron out of that atom's core shell, with the other electrons relaxed and the nuclei held, as in the main line of an X-ray photoelectron spectrum (XPS). It counts from the clean face's vacuum level, with the substrate's own lines held where they are on the clean face, as spectra are aligned in practice. A measured spectrum counts from the sample's Fermi level, and so lies several eV lower, so it's the distances between the lines here, the substrate's included, that compare with one. A shift is this line less the other, so that a positive one is a higher binding energy. Its initial-state part is the change in the depth of the shell's Kohn–Sham level without a hole, and its final-state part is the rest, which is negative where the hole is better screened. Satellites, multiplets and vibrations are left out.", "method": "Plane-wave PAW DFT in VASP 6.6.1, in r²SCAN, HSE06 and PBEsol, all on that one structure, with a cutoff of 450 eV, real-space projectors, Gaussian smearing of 0.05 eV, the Γ point, and the Coulomb kernel cut off across the vacuum. The PAW files are O, Si_GW, H and C. Each energy is the difference of two self-consistent total energies, with and without the hole (ΔSCF). The hole is spherical and has no spin, and the rest of the core is frozen. The runs have no spin. The electron leaves the slab. Our own classical correction turns the thin slab, with a hole in every cell, into a thick solid with one hole. It treats the hole as a charge in a layered dielectric (after Komsa and Pasquarello, Phys. Rev. Lett. 110, 095505, 2013), whose permittivity is the slab's own answer to a field in r²SCAN. With a hole the bands' fillings are held, with few or no empty bands, so VASP's warnings of too few bands and of their order are expected. The energy is minimised until a step gains under 3 meV, or for at most 16 steps (twice, if those still gain over 30), in PBEsol from the ground state's orbitals, and then in each other functional from the last one's. That aims at the state which grows out of the ground state, though where the hole pulls an empty level down, electrons can drift into it. Charges are Bader's, from critic2, and count the hole's own. They're only a rough guide to a shift, since a hole makes its atom's basin swell, and the border between two atoms of one element moves easily. So a species' gain of Bader electrons overstates what the hole draws from the slab, most of all where its atom is bonded to the surface. A bond here is a distance within about 0.4 Å of the sum of two covalent radii.", "scale": "The calculation gives only differences, so each functional is made to match one measured line of each element, which no shift depends on: O 1s at 539.9 eV in H2O gas (as given by Ozaki et al., 2016); C 1s at 290.84 eV in CH4 gas (as given by Wang and Chong, 2025); Si 2p3/2 at 107.1 eV in SiH4 gas (our estimate from the 107.3 eV that Ozaki et al., 2016 give for Si 2p, which we take for the doublet's centre).", "known_errors": "Our lab check was on OH, water and small molecules on oxides, half of them on TiO₂. r²SCAN missed 14 measured shifts between two lines of one element in one sample by 0.30 eV on average, or 11% of their mean size (HSE06 by 0.31 eV and PBEsol by 0.29 eV), and by 1.1 at most, and had the right sign in 14 of the 14 of 0.2 eV or more. It missed 4 distances between lines of unlike elements by 0.34 eV on average, or 0.16% (HSE06 by 0.26 eV and PBEsol by 0.53 eV), and by 0.5 at most. That met our own marks. It had no case like this one, with such a species on this sort of substrate, so these values' errors may be larger. On the molecules by which we chose the PAW files, r²SCAN's shifts differed on average from those of all-electron PySCF, whose whole core relaxes, by 0.03 eV for O (2%; 8 molecules; 0.05 eV in the final-state part alone), 0.05 eV for C (1%; 10 molecules; 0.03 eV in the final-state part alone) and 0.18 eV for Si (7%; 6 molecules; 0.11 eV in the final-state part alone). In tests on a few insulators and semiconductors, a line moved by 0.03 eV on average and 0.16 at most with the holes twice as far apart, at the same coverage (21 holes, in PBEsol); by 0.03 eV on average and 0.10 at most with a thicker slab (9 holes, in PBEsol); by 0.01 eV on average and 0.08 at most with a finer k-mesh (15 holes, in PBEsol); by 0.03 eV on average and 0.13 at most with a cutoff of 600 eV and exact projectors (9 holes, in r²SCAN). Between our thin slabs of one compound, the distance of the substrate's own lines from each other varies by up to about 0.4 eV (0.7 in SrTiO₃). No shift of a surface species from a free molecule was checked against measurements, and such a one also has the error of the face's vacuum level. The lines are for this coverage, and include the field of the species in the other cells. In three PBEsol tests outside metals, a quarter of the coverage moved a line by 0.14 to 0.37 eV, or 14 to 27% of the species' change to the vacuum level. A line also depends on its structure: bonds 0.02 Å shorter moved one molecule's Hf 4f by 0.22 eV.", "substrate": {"about": "Its own lines are of a hole on one atom near the clean slab's middle, which is only 4 Å under its outermost atoms, moved by their initial-state shifts to the mean of that element's atoms there.", "binding_energy_eV": {"Si 2p3/2": {"r²SCAN": 108.64, "HSE06": 108.69, "PBEsol": 108.4}, "O 1s": {"r²SCAN": 537.97, "HSE06": 537.95, "PBEsol": 537.94}}, "electronic_permittivity_in_the_slab's_middle_in_r²SCAN": 2.2, "change_of_the_vacuum_level_from_the_clean_face's_in_r²SCAN_eV": -0.36}, "lines": [{"line": "O 1s", "atom": "O1", "which_is": "O in BuOH (which has no bond to the surface), bonded to H and C", "atoms_like_it_with_itself": 1, "bond_lengths_ang": {"H": [0.98], "C": [1.44]}, "hydrogen_bonds": ["accepted from O, 1.73 Å from the H", "accepted from O, 1.80 Å from the H", "donated to O, 1.86 Å from the H"], "height_over_the_clean_face's_outermost_heavy_atom_ang": 1.0, "binding_energy_eV": {"r²SCAN": 538.77, "HSE06": 538.76, "PBEsol": 538.82}, "shifts": [{"from": "the substrate's own line", "eV": {"r²SCAN": 0.8, "HSE06": 0.81, "PBEsol": 0.87}, "initial-state_part_in_r²SCAN_eV": 0.59, "final-state_part_in_r²SCAN_eV": 0.21}, {"from": "free BuOH's O bonded to H and C", "eV": {"r²SCAN": 0.13, "HSE06": 0.13, "PBEsol": 0.11}, "initial-state_part_in_r²SCAN_eV": 1.36, "final-state_part_in_r²SCAN_eV": -1.23}], "in_r²SCAN": {"bader_charge_without_and_with_the_hole_e": [-1.24, -0.76], "species'_gain_of_bader_electrons_with_the_hole": 0.13, "correction_for_the_hole's_images_already_included_eV": 2.2}}, {"line": "C 1s", "atom": "C2", "which_is": "C in BuOH (which has no bond to the surface), bonded to 2 H, O and C", "atoms_like_it_with_itself": 1, "bond_lengths_ang": {"H": [1.09, 1.09], "O": [1.44], "C": [1.52]}, "height_over_the_clean_face's_outermost_heavy_atom_ang": 2.3, "binding_energy_eV": {"r²SCAN": 292.27, "HSE06": 292.32, "PBEsol": 292.24}, "shifts": [{"from": "free BuOH's C bonded to 2 H, O and C", "eV": {"r²SCAN": 0.19, "HSE06": 0.19, "PBEsol": 0.14}, "initial-state_part_in_r²SCAN_eV": 0.88, "final-state_part_in_r²SCAN_eV": -0.69}], "in_r²SCAN": {"bader_charge_without_and_with_the_hole_e": [0.52, -0.56], "species'_gain_of_bader_electrons_with_the_hole": 0.07, "correction_for_the_hole's_images_already_included_eV": 2.3}}, {"line": "C 1s", "atom": "C3", "which_is": "C in BuOH (which has no bond to the surface), bonded to 2 H and 2 C", "atoms_like_it_with_itself": 2, "bond_lengths_ang": {"H": [1.09, 1.09], "C": [1.52, 1.53]}, "height_over_the_clean_face's_outermost_heavy_atom_ang": 1.6, "binding_energy_eV": {"r²SCAN": 290.26, "HSE06": 290.29, "PBEsol": 290.27}, "shifts": [{"from": "free BuOH's C bonded to 2 H and 2 C (the mean of 2 such atoms, at 290.44 eV in r²SCAN, which lie from 290.39 to 290.48)", "eV": {"r²SCAN": -0.17, "HSE06": -0.17, "PBEsol": -0.23}, "initial-state_part_in_r²SCAN_eV": 0.54, "final-state_part_in_r²SCAN_eV": -0.71}], "in_r²SCAN": {"bader_charge_without_and_with_the_hole_e": [0.03, -1.08], "species'_gain_of_bader_electrons_with_the_hole": 0.05, "range_of_the_like_atoms'_initial-state_shifts_from_this_one_eV": [0.0, 0.24], "correction_for_the_hole's_images_already_included_eV": 2.26}}, {"line": "C 1s", "atom": "C4", "which_is": "C in BuOH (which has no bond to the surface), bonded to 3 H and C", "atoms_like_it_with_itself": 1, "bond_lengths_ang": {"H": [1.09, 1.09, 1.09], "C": [1.52]}, "height_over_the_clean_face's_outermost_heavy_atom_ang": 2.4, "binding_energy_eV": {"r²SCAN": 290.28, "HSE06": 290.29, "PBEsol": 290.26}, "shifts": [{"from": "free BuOH's C bonded to 3 H and C", "eV": {"r²SCAN": -0.15, "HSE06": -0.15, "PBEsol": -0.19}, "initial-state_part_in_r²SCAN_eV": 0.47, "final-state_part_in_r²SCAN_eV": -0.62}], "in_r²SCAN": {"bader_charge_without_and_with_the_hole_e": [-0.03, -1.12], "species'_gain_of_bader_electrons_with_the_hole": 0.04, "correction_for_the_hole's_images_already_included_eV": 2.32}}], "agreement_of_the_functionals": {"shifts_whose_sign_they_agree_on": 5, "shifts_whose_sign_they_disagree_on": 0, "their_mean_span": "0.05 eV, or 18% of the shifts' mean size"}, "clean_face's_top_atoms'_binding_energies_in_r²SCAN_eV": ["O bonded to H and Si, 0.3 Å deep: 538.52", "O bonded to 2 Si, 1.3 Å deep: 538.13", "O bonded to 2 Si, 1.9 Å deep: 538.04", "O bonded to 2 Si, 2.9 Å deep: 537.98"], "structure": {"about": "In Å, with z along the outward normal. The atoms with lines are numbered, and the rest of the species and the slab's nearest atoms follow.", "cell_ang": [[12.857, 0.0, 0.0], [-2.052, 12.692, 0.0], [0.0, 0.0, 22.0]], "atoms": ["O1 0.00 0.00 0.00", "C2 -0.30 -0.52 1.31", "C3 -2.65 -1.33 0.63", "C4 -3.40 -0.22 1.36", "C -1.29 -1.67 1.25", "H -2.89 0.74 1.30", "H -4.39 -0.08 0.93", "H -3.53 -0.47 2.42", "H -2.51 -1.04 -0.41", "H -3.25 -2.24 0.62", "H -1.43 -2.03 2.27", "H -0.83 -2.50 0.69", "H -0.70 0.32 1.87", "H 0.63 -0.84 1.79", "H 0.47 -0.69 -0.51", "H -1.23 0.95 -0.76", "H 1.13 1.31 -0.50", "O 1.79 -1.75 -1.27", "H 2.67 -1.52 -0.94", "O -1.82 1.47 -1.35", "O -2.31 -2.96 -2.34", "O 1.82 1.91 -0.83", "O -1.16 -0.59 -2.88", "O -3.92 -4.66 -0.98", "Si -1.99 0.79 -2.82", "Si 1.72 -2.38 -2.79", "O -3.52 0.39 -3.15", "Si -1.29 -2.15 -3.29", "O 0.19 -2.77 -3.09", "Si -3.59 -3.95 -2.41"]}, "run_times": ["the ground state of a slab in VASP, in PBEsol and then r²SCAN and then HSE06, with its answer to a field (127 atoms): 895 s on 16 vCPUs (AMD EPYC).", "a core hole of a slab in VASP, in PBEsol and then r²SCAN and then HSE06, 4 runs (127 atoms): 598 to 1,165 s each on 16 vCPUs (AMD EPYC, Intel Xeon)."]}